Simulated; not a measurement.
{"formula": "Pd2Pt9Ag", "space_group": "P4/mmm", "property": "Bader charges", "method": {"name": "r²SCAN, with Bader's analysis of the density", "program": "our DFT code", "known_error": "In our tests on over 100 crystals, our DFT code's and VASP's mean charges of an element differed by 0.01 e in the median, and by about 0.3 e at most, in perchlorates, where our DFT code's match a calculation with all the electrons."}, "notes": ["A Bader charge is not an oxidation state: in a salt it's usually smaller, and in an alloy it also counts how the atoms share the space.", "Our own script averages the atoms' charges, and gives any maximum of the density on a bond between two like atoms of a non-metal or metalloid to those atoms.", "Electrons between the atoms, as in an electride, count as an atom's unless the density has a maximum there.", "The values leave out spin–orbit coupling."], "caution": "The crystal's structure or ground state is in some doubt; see the notes after the results.", "structure": {"cell": {"a": 3.936, "c": 11.862}, "sites": [["Pd", "2g", 0, 0, 0.3354], ["Pt", "1c", 0.5, 0.5, 0], ["Pt", "2e", 0, 0.5, 0.5], ["Pt", "2h", 0.5, 0.5, 0.3339], ["Pt", "4i", 0, 0.5, 0.1691], ["Ag", "1a", 0, 0, 0]], "relaxed_in": "r²SCAN", "starting_structure": "a calculated one from the Alexandria database"}, "values": {"mean_charges_e": {"Pd": 0.19, "Pt": -0.08, "Ag": 0.34}, "mean_basin_volumes_Å3": {"Pd": 13.5, "Pt": 16.0, "Ag": 13.2}}, "ground_state": {"method": "r²SCAN", "program": "our DFT code", "energy_above_hull_meV_per_atom": 17, "magnetic_order": "ferromagnetic", "kind_of_order_is_decided_in_this_method": false}, "notes_on_the_results": {"notes": ["The remaining notes are on the crystal's structure and ground state.", "The magnetic order is undecided, since the lowest states are too close to rank with confidence. DFT often gives a metal weak moments that the real one lacks, so this one's may not be real.", "The moments vanish in a run with spin–orbit coupling, so the magnetic order that is given may exist only without it."]}, "run_times": {"this_property": ["Our DFT code, r²SCAN single point with Bader charges (12 atoms, 648 k-points, spin-polarised): 65 s on 16 vCPUs (Intel Xeon)."]}}